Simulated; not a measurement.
{"formula": "Bi3SbTe6", "space_group": "R-3m", "property": "relaxed structure and formation energy", "method": {"name": "r²SCAN+rVV10", "program": "dft", "known_error": "On layered crystals in our tests, it missed measured formation enthalpies by 0.08 eV per atom and volumes by 1.9% on average. Its competing phases and elements may have used one too. Put on one zero, their energies agreed within 0.13 meV per atom in nine of ten, but about one magnetic run in fifty ended in another state."}, "notes": ["A learned potential took the relaxation's first steps, and DFT finished it. No distortion of lower symmetry was looked for, except any that an order of spins or orbitals brings, so the crystal may be unstable against one.", "The values with spin–orbit coupling rest on a further run, with no atom moved. All the others leave it out. In our tests on four compounds of Pb, formation energies lay 0.12 eV per atom below measured enthalpies on average without the coupling, and 0.03 below with it.", "The hull is built from a list of measured and predicted phases of these elements, in the same method. Most of those were relaxed by a learned potential and then loosely by DFT, which in a few left the potential's cell as it was.", "Without spin–orbit coupling, which lowers free atoms of Tl, Pb, Bi and Po, the cohesive energy is too high.", "A label such as Te1 counts that element's sites, in the structure's order.", "The formation energy is relative to rhombohedral Bi, rhombohedral Sb and trigonal Te.", "Our list of phases has no other structure of this formula, so none was compared.", "Its band edges weren't searched for again with spin–orbit coupling, so its gap with that may be too wide. Its two gaps alone don't show whether spin–orbit coupling has inverted the bands.", "Without spin–orbit coupling, the gap in r²SCAN+rVV10 of a compound of Pb, Bi or Po can be far wider than the real one, as it is in PbTe and Bi₂Te₃.", "With spin–orbit coupling a gap in r²SCAN+rVV10 is usually too narrow, unless the bands are inverted, so it needn't be nearer the real one than the gap without."], "caution": "Some of these results are doubtful; see the notes after them.", "values": {"formation_energy_eV_per_atom": -0.236, "energy_above_hull_meV_per_atom": 0, "cohesive_energy_eV_per_atom": 2.78, "band_gap_eV": 0.56, "gap_is_direct": true, "least_direct_gap_eV": 0.56, "density_g_per_cm3": 7.29, "volume_Å3_per_atom": 34.51, "magnetic_order": "none", "formation_energy_with_spin_orbit_eV_per_atom": -0.176, "band_gap_with_spin_orbit_eV": 0.15, "least_direct_gap_with_spin_orbit_eV": 0.27, "dimensions_of_bonding": 2, "is_polar": false, "nearest_neighbours_Å": {"Sb–Te": 2.99, "Bi–Te": 3.06}, "neighbours": {"Bi": "6 Te at 3.06 to 3.25 Å [BiTe₆ octahedron, angles 85 to 94°]", "Sb": "6 Te (3 at 2.99 and 3 at 3.22 Å) [SbTe₆ octahedron, angles 85 to 92°]", "Te1": "6 Bi at 3.25 Å", "Te2": "3 Bi at 3.06 Å", "Te3": "2 Sb at 3.22 Å and 4 Bi at 3.23 Å", "Te4": "1 Sb at 2.99 Å and 2 Bi at 3.07 Å"}, "lowest_mixture_of_other_formulas": [{"formula": "Bi2Te3", "space_group": "R-3m", "share_of_atoms": 0.667, "formation_energy_eV_per_atom": -0.268, "structure_is_from": "the Materials Project"}, {"formula": "BiSb3Te6", "space_group": "Cm", "share_of_atoms": 0.333, "formation_energy_eV_per_atom": -0.167, "structure_is_from": "the Materials Project"}], "energy_above_that_mixture_meV_per_atom": -2}, "structure": {"cell": {"a": 8.737, "c": 31.327}, "sites": [["Bi", "18h", 0.1659, 0.8341, 0.7316], ["Sb", "6c", 0, 0, 0.3972], ["Te", "3a", 0, 0, 0], ["Te", "6c", 0, 0, 0.2126], ["Te", "9e", 0.5, 0, 0], ["Te", "18h", 0.162, 0.838, 0.5481]], "relaxed_in": "r²SCAN+rVV10", "before_relaxation": {"source": "an ordered model of a disordered alloy, made by putting other elements into a structure from the Materials Project or the Crystallography Open Database and relaxing it with the learned potential PET-OMat", "space_group": "R-3m", "cell": {"a": 8.874, "c": 32.954}, "sites": [["Bi", "18h", 0.166, 0.834, 0.728], ["Sb", "6c", 0, 0, 0.3938], ["Te", "3a", 0, 0, 0], ["Te", "6c", 0, 0, 0.2196], ["Te", "9e", 0.5, 0, 0], ["Te", "18h", 0.162, 0.838, 0.5548]]}}, "notes_on_the_results": {"notes": ["With a gap as narrow as this crystal's, r²SCAN+rVV10 can put the wrong valley lowest, as it does in Ge.", "Through its 6 Te, Bi shares edges with 6 Bi and 3 Sb, and corners with 3 Bi (Bi–Te–Bi 180°). Through its 6 Te, Sb shares edges with 9 Bi, and corners with 3 Sb (Sb–Te–Sb 180°).", "The strongest bonds, judged by their lengths, form layers, and the shortest contact between those is Te–Te at 3.88 Å.", "No moments survive from a start with parallel spins.", "The band gap is direct, at Γ."]}, "run_times": {"relaxation_and_ground_state": ["The learned potential PET-MAD, first guess at the structure, which DFT may not use (20 atoms): 13 s on 4 vCPUs (Intel Xeon).", "r²SCAN+rVV10 single point, 2 runs (20 atoms): 14 s (25 k-points) and 21 s (16 k-points, spin-polarised) on 4 vCPUs.", "r²SCAN+rVV10 relaxation, 2 runs (20 atoms): 50 s (36 k-points, 8 steps) and 57 s (108 k-points, 2 steps) on 4 vCPUs (Intel Xeon).", "r²SCAN+rVV10 single point with band energies, 2 runs (20 atoms, 36 k-points): 11 s (bands at 14 k-points) and 16 s (bands at 39 k-points) on 16 vCPUs (AMD EPYC).", "r²SCAN+rVV10+SOC single point with band energies (20 atoms, 25 k-points, bands at 6 k-points): 22 s on 16 vCPUs (AMD EPYC).", "Together these used 23 vCPU-minutes."]}}